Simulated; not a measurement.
{"formula": "CaPt2Al", "space_group": "Pmmn", "property": "optical response and colour of a metal", "method": {"name": "r²SCAN", "program": "dft", "known_error": "In our tests on 21 metals, its reflectance near 633 nm missed the measured one by 4 percentage points in the median, but by 19 to 28 in copper, TiN and AuAl₂, and in an earlier test by 38 in VN."}, "notes": ["The spectrum is that of independent particles, without local fields or spin–orbit coupling. The free electrons' damping isn't calculated, but taken as 0.1 eV. The transitions between bands are smeared by 0.1 eV, and their lifetimes, which would smooth peaks and dips, are left out.", "A reflectance is a flat surface's at normal incidence, and the colour is that of its mirror reflection in daylight. They and ε are means over polarisations. The film is free-standing and has that mean ε, and the sunlight is AM1.5G. The sphere is far smaller than the wavelength, and a value for a range is a mean over photon energy.", "The lowest plasmon is taken as the first energy at which ε₁ rises through zero with an ε₂ under 2, or under 5 if that zero is sharp. The strongest peak of energy loss can lie far higher. Over 8 eV ε₁ often grazes zero, so the plasmon can be many eV wide, and another zero could have counted. Its energy hasn't been tested against measurement."], "caution": "The crystal's structure or ground state is in some doubt; see the notes after the results.", "values": {"unscreened_plasma_energy_of_free_electrons_eV": 4.75, "least_unscreened_plasma_energy_over_polarisations_eV": 2.39, "polarisation_of_plasmon_and_onset": "along b", "lowest_plasmon_eV": 10.86, "interband_onset_eV": null, "reflectance_percent": {"450 nm": 50, "550 nm": 57, "633 nm": 63, "650 nm": 64}, "permittivity_at_633_nm": {"ε1": -5.7, "ε2": 14}, "interband_ε2": {"0.5 eV": 46, "0.75 eV": 25, "1 eV": 24, "1.25 eV": 24, "1.5 eV": 24, "2 eV": 13, "3 eV": 9.3, "5 eV": 4.3}, "plasmonic_quality_−ε1/ε2_at_633_nm": 0.41, "colour_CIELAB": {"L*": 80, "a*": 2, "b*": 7, "C*": 7}, "sunlight_absorbed_by_an_opaque_piece_percent": 40, "daylight_through_a_10_nm_film_percent": 33, "width_of_hyperbolic_range_eV": 0.22, "absorption_of_a_small_sphere_in_water_um2_per_um3": {"400 to 700 nm": 22, "700 to 1350 nm": 4.1}, "mean_interband_ε2_from_800_to_2500_nm": 26}, "structure": {"origin_choice": 2, "cell": {"a": 4.253, "b": 6.803, "c": 5.575}, "sites": [["Ca", "2a", 0.25, 0.25, 0.1481], ["Pt", "4e", 0.25, 0.0498, 0.6498], ["Al", "2b", 0.25, 0.75, 0.3697]], "relaxed_in": "r²SCAN", "starting_structure": "a guess, made by putting other elements into a known structure and scaling its cell"}, "ground_state": {"method": "r²SCAN", "program": "dft", "energy_above_hull_meV_per_atom": 135, "magnetic_order": "none"}, "notes_on_the_results": {"notes": ["The free electrons' plasma energy is 4.75 eV (5.4 along a, 5.7 along b and 2.4 along c). The plasmon is given for light polarised along b, where the crystal conducts best. That polarisation's ε₁ first rises through zero at 5.38 eV, but with an ε₂ of 3.6 that is too damped to count as a plasmon. With such a loss a zero counts only if its width is under a fifth of its energy, and this one's width is 2.16 eV. The lowest zero that is sharp, or has little loss, is the plasmon at 10.86 eV.", "For light polarised along b, the ε₂ of the transitions between bands is already over 1 at 0.3 eV, the lowest energy that is looked at, so no onset is given. A clear window, in which it stays under 1 just above the plasmon, is looked for only where the plasmon lies under 5 eV.", "At 633 nm, by axis, ε is −14 + 13i along a, −11 + 11i along b and 7.9 + 18i along c. Depending on the polarisation, it reflects 72% along a, 70% along b and 47% along c, a contrast of 25 points.", "The absorption of a small sphere of it in water has no strong, clear peak between 0.5 and 5 eV, but rises to 86 μm² per μm³ by 5 eV. The sphere's plasmon needs ε₁ near −3.5 and a small ε₂.", "From 0.85 eV to 1.07 eV the crystal is hyperbolic: ε₁ is negative for one polarisation and positive for another, and in both larger in size than ε₂. The loss matters least at 0.95 eV, where ε is −11 + 37i along a, −38 + 33i along b and 12 + 10i along c. Its lower end is set by the positive ε₁, and just beyond it ε is 9.5 + 9.7i along c. Its upper end is set by the negative ε₁, and just beyond it ε is −28 + 28i along b.", "The remaining notes are on the crystal's structure and ground state.", "The crystal lies 135 meV per atom above another structure of this formula, one from our own calculations in space group R-3m."]}, "run_times": {"this_property": ["r²SCAN single point with independent-particle optics (8 atoms, 360 k-points, 180-point k-mesh for the optics, 127 bands, k·p interpolation between the k-points): 3.0 min on 4 vCPUs (AMD EPYC)."]}}